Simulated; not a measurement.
{"formula": "BiCu2F6", "space_group": "C2/m", "property": "lattice thermal conductivity", "of": {"temperature_K": 600}, "method": {"name": "the phonons' Boltzmann equation by relaxation times, with three-phonon and isotope scattering but none by electrons or spins, and wave-like tunnelling between branches, on forces from r²SCAN", "program": "The DFT code and phono3py 4.13, with our own scripts for the force constants", "known_error": "In our tests near 300 K, some in PBEsol, crystals that were too anharmonic for this method or had imaginary modes came out at 0.3 to 4 times the measured value."}, "notes": ["The crystal is taken as perfectly ordered, and any mixing of its elements on one kind of site, as in a solid solution, would usually lower the conductivity, and greatly if their masses differ widely.", "The supercells' electrons are smeared by 0.2 eV, which weakens any anomaly that comes from the Fermi surface.", "Wavevectors q are in the reciprocal axes of the conventional cell.", "The vibrations are calculated without spin–orbit coupling, which can shift them with such heavy atoms.", "The remaining notes are on the crystal's structure and ground state.", "Without a U, r²SCAN can turn an insulating oxide or halide with moments into a metal.", "r²SCAN can give a metal moments that are too large, or that the real one lacks, and can choose the wrong order."], "caution": "Some of these results are doubtful; see the notes after them.", "structure": {"cell": {"a": 10.885, "b": 4.017, "c": 7.294, "beta": 126.56}, "sites": [["Bi", "2a", 0, 0, 0], ["Cu", "4i", 0.1805, 0, 0.6238], ["F", "4i", 0.0045, 0, 0.6906], ["F", "4i", 0.2648, 0, 0.3468], ["F", "4i", 0.3627, 0, 0.9454]], "relaxed_in": "r²SCAN", "starting_structure": "a calculated one from the Alexandria database"}, "values": {"conductivity_W_per_m_K": null}, "ground_state": {"method": "r²SCAN", "program": "dft", "energy_above_hull_meV_per_atom": 100, "magnetic_order": "ferromagnetic", "kind_of_order_is_decided_in_this_method": false}, "notes_on_the_results": {"notes": ["Those differ slightly, which adds to the error of any difference between the runs, and can by itself fail a check.", "The conductivity isn't settled, since the fitted force constants give imaginary phonons, among them a long sound wave of 2i cm⁻¹ at q = (0, 1/11, 0) (in the Brillouin zone of C2/m), moving the atoms mostly along a, with 46% of its kinetic energy on Bi, 29% on Cu and 25% on F, which may be the fit's error or a real instability.", "With the imaginary modes simply left out, phono3py gives 1.0 W/(m K) at 600 K, as a mean over directions, with principal values from 0.63 to 1.3. That is by relaxation times and tunnelling, and without four-phonon scattering. It may be far off, and counts as no value. In our test in DFT, five real crystals with modes of up to 110i cm⁻¹ came out at 0.3 to 1.9 times their measured conductivities.", "The forces are those of the ferromagnetic state that was calculated, at 0 K. Heat that the spins carry is left out, and so is their scattering of phonons. That scattering would lower the lattice's part, above all where the spins are disordered. In r²SCAN the crystal has no gap, or one of under 0.1 eV. Heat that electrons carry, which is most of a good metal's, is left out, and so is their scattering of phonons. In our test, InAs, InSb and black phosphorus, whose calculated gaps are under 0.1 eV, came within 13% of their measured conductivities. Cu, TiC and θ-TaN came within 15% of the lattice's part in published calculations that have that scattering, but W was 4 times as high. Al was about 2 to 3.5 times as high as published even without it. TiN, HfN, TaC and NbC, which were checked for their high values, were 4 to 9 times as high as published lattice parts.", "In its harmonic spectrum, by frozen waves, a mode at Γ or on the zone's boundary is too soft, beside the calculation's noise, to be sure of its frequency or that it's real.", "The remaining notes are on the crystal's structure and ground state.", "The magnetic order is undecided, since the lowest states are too close to rank with confidence."]}, "run_times": {"this_property": ["Drawing of randomly displaced supercells: 2 s on 4 vCPUs (AMD EPYC).", "r²SCAN single point, 161 runs (spin-polarised): from 14 s (27 atoms, 36 k-points) to 1.9 min (45 atoms, 72 k-points) on 16 vCPUs (AMD EPYC), summing to 1.9 h.", "r²SCAN single point (36 atoms, 36 k-points, spin-polarised): 3.2 min on 16 vCPUs (AMD EPYC).", "phono3py, harmonic phonons, after a fit of force constants to given forces (9 atoms, 1,050 q-points): 49 s on 16 vCPUs (AMD EPYC).", "phono3py, phonon Boltzmann transport by relaxation times with three-phonon scattering, after a fit of force constants to given forces (9 atoms, 1,050 q-points): 3.2 min on 16 vCPUs (AMD EPYC).", "Together these used 33 vCPU-hours."]}}